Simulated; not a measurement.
{"formula": "BiI3", "space_group": "R-3", "property": "lattice thermal conductivity", "of": {"temperature_K": 300}, "method": {"name": "the phonons' Boltzmann equation with three-phonon, four-phonon and isotope scattering, and wave-like tunnelling between branches, on forces from r²SCAN+rVV10", "program": "The DFT code, phono3py 4.13 and FourPhonon 1.3, with our own scripts for the force constants", "known_error": "In our test of r²SCAN+rVV10 near 300 K on 14 crystals of layers or chains, and none of molecules, it was typically a factor of 1.4 from the measured value, and mostly too high."}, "notes": ["The conductivity is a mean over directions, for the perfect lattice as it is at 0 K, whether or not that survives to this temperature.", "The force constants were fitted to the forces in 170 randomly displaced supercells, with Born charges found by perturbation theory with r²SCAN.", "Across weak bonds the value is the least sure: in three layered crystals, other random supercells moved it by 11 to 24%, and the ratio of the best direction to the worst by up to 37%.", "The strongest bonds set the cubic forces' share, which says little of a loosely held atom.", "The carriers' medians are weighted by the heat that each mode carries, and that of the free path needn't be the product of the other two. These medians follow whichever modes still carry the heat, so more scattering can raise them.", "Branches are counted from the lowest at each wavevector.", "The phonons' mesh has 1,089 wavevectors, and a listed mode's share of the heat is that of all its equivalent wavevectors together. The modes nearest Γ also stand for the longer waves that the mesh misses, so their shares, and those of the lowest frequencies, depend on the mesh.", "Tunnelling between branches is in the conductivity, and is left out of the shares of the heat and of the medians.", "Wavevectors q are in the reciprocal axes of the conventional cell.", "The vibrations are calculated without spin–orbit coupling, which can shift them with such heavy atoms.", "The remaining notes are on the crystal's structure and ground state.", "Without spin–orbit coupling, the gap in r²SCAN+rVV10 of a compound of Pb, Bi or Po can be far wider than the real one, as it is in PbTe and Bi₂Te₃.", "With spin–orbit coupling a gap in r²SCAN+rVV10 is usually too narrow, so it needn't be nearer the real one than the gap without."], "caution": "Some of these results are doubtful; see the notes after them.", "values": {"conductivity_W_per_m_K": 0.51, "conductivity_by_axis_W_per_m_K": {"a": 0.61, "b": 0.61, "c": 0.31}, "isotopically_pure_conductivity_W_per_m_K": 0.51, "conductivity_in_100_nm_grains_W_per_m_K": 0.43, "conductivity_by_axis_within_one_100_nm_grain_W_per_m_K": {"a": 0.51, "b": 0.51, "c": 0.26}, "frequency_below_which_heat_is_carried_in_100_nm_grains_cm-1": {"50%": 22, "90%": 55}, "percent_of_heat_by_the_lowest_three_branches_in_100_nm_grains": 70, "lattice_thermal_diffusivity_mm2_per_s": 0.53, "isochoric_heat_capacity_MJ_per_m3_K": 0.95, "heat_carriers": {"median_free_path_nm": 11, "median_speed_km_per_s": 0.98, "median_lifetime_ps": 10, "percent_of_heat_capacity_that_carries_half_the_heat": 1.8}, "frequency_below_which_heat_is_carried_cm-1": {"50%": 19, "90%": 50}, "percent_of_heat_by_frequency_cm-1": {"0 to 20": 52, "20 to 40": 30, "40 to 60": 10, "60 to 80": 0, "80 to 100": 2, "100 to 120": 2, "over 120": 4}, "percent_of_heat_by_branch": {"1": 24, "2": 24, "3": 26, "4": 6, "5": 1, "6": 2, "7 to 24": 17}, "modes_that_carry_the_most_heat": [{"branch": 3, "at": "q = (1/11, 0, 0)", "equivalent_wavevectors": 6, "frequency_cm-1": 10, "speed_km_per_s": 2.0, "lifetime_ps": 53, "percent_of_heat": 5.7}, {"branch": 2, "at": "q = (1/11, 0, 0)", "equivalent_wavevectors": 6, "frequency_cm-1": 6, "speed_km_per_s": 1.3, "lifetime_ps": 75, "percent_of_heat": 3.2}, {"branch": 1, "at": "q = (1/11, 0, 0)", "equivalent_wavevectors": 6, "frequency_cm-1": 4, "speed_km_per_s": 0.93, "lifetime_ps": 110, "percent_of_heat": 2.3}, {"branch": 1, "at": "q = (1/11, 0, 1/3)", "equivalent_wavevectors": 6, "frequency_cm-1": 8, "speed_km_per_s": 1.2, "lifetime_ps": 48, "percent_of_heat": 1.9}, {"branch": 1, "at": "q = (0, 1/11, 1/3)", "equivalent_wavevectors": 6, "frequency_cm-1": 7, "speed_km_per_s": 1.2, "lifetime_ps": 53, "percent_of_heat": 1.8}, {"branch": 2, "at": "q = (1/11, 0, 1/3)", "equivalent_wavevectors": 6, "frequency_cm-1": 9, "speed_km_per_s": 1.2, "lifetime_ps": 46, "percent_of_heat": 1.6}, {"branch": 2, "at": "q = (0, 1/11, 1/3)", "equivalent_wavevectors": 6, "frequency_cm-1": 9, "speed_km_per_s": 1.2, "lifetime_ps": 43, "percent_of_heat": 1.6}, {"branch": 3, "at": "q = (1/11, 0, 1/3)", "equivalent_wavevectors": 6, "frequency_cm-1": 13, "speed_km_per_s": 1.8, "lifetime_ps": 19, "percent_of_heat": 1.5}], "heat_capacity_weighted_anharmonic_linewidth_percent_of_frequency": 3.8, "cubic_forces_at_classical_thermal_displacements_percent_of_harmonic": 24, "four_phonon_percent_of_heat_carrying_phonons_scattering": 14, "tunnelling_percent_of_conductivity": 14}, "structure": {"cell": {"a": 7.55, "c": 20.871}, "sites": [["Bi", "6c", 0, 0, 0.1666], ["I", "18f", 0.0033, 0.3353, 0.9198]], "relaxed_in": "r²SCAN+rVV10", "starting_structure": "a measured one from the Crystallography Open Database"}, "ground_state": {"method": "r²SCAN+rVV10", "program": "dft", "energy_above_hull_meV_per_atom": 0, "magnetic_order": "none"}, "notes_on_the_results": {"notes": ["The conductivity would be 15% higher without four-phonon scattering, and 2% lower in the relaxation-time approximation.", "Our own correction for the longest sound waves, which phono3py's mesh samples poorly, gives 9% of the conductivity.", "The grains' walls are taken to scatter every phonon. The conductivity in grains includes 0.07 W/(m K) of tunnelling, which was calculated again with the walls' scattering added to the modes' widths. The values by axis within one grain include tunnelling.", "Tunnelling isn't calculated again for the mean values without four-phonon scattering and with one isotope of each element, but is held at 0.07 W/(m K).", "By the fitted force constants, the lowest optical mode at Γ is 36 cm⁻¹, with 99% of its kinetic energy on I; and the lowest mode of the waves that double the cell, at q = (0, 0, 3/2), is 16 cm⁻¹, moving the atoms mostly perpendicular to c, with 57% of its kinetic energy on I and 43% on Bi. Under 40 cm⁻¹ the fit can be off by tens of cm⁻¹, and can hide a weak instability. A mode can be low because its atoms are heavy, so these shares needn't show which atom is held most loosely.", "A separate calculation of its harmonic spectrum, by frozen waves, found no imaginary mode at its own wavevectors."]}, "run_times": {"this_property": ["Drawing of randomly displaced supercells: 1 s on 4 vCPUs (AMD EPYC).", "r²SCAN+rVV10 single point, 120 runs: from 13 s (32 atoms, 2 k-points) to 31 s (40 atoms, 2 k-points) on 4 vCPUs (AMD EPYC), summing to 42 min.", "r²SCAN+rVV10 single point, 54 runs: from 7 s (32 atoms, 4 k-points) to 17 s (40 atoms, 2×2×2 k-mesh) on 16 vCPUs (AMD EPYC), summing to 9.4 min.", "r²SCAN DFPT permittivity and Born charges with their ground state (8 atoms, 4×4×4 k-mesh, further k-points of its own for the field's response): 15 s on 16 vCPUs (AMD EPYC).", "phono3py and FourPhonon, phonon Boltzmann transport with three-phonon scattering and randomly sampled four-phonon processes, after a fit of force constants to given forces (8 atoms, 1,089 three-phonon q-points): 2.5 min on 16 vCPUs (AMD EPYC).", "Together these used 6.0 vCPU-hours."]}}